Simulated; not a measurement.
{"material": "GaTe on Mo₀.₇₅W₀.₂₅S₂", "family": "stacked monolayers of unlike semiconductors", "design": {"first": "Mo0.75W0.25S2", "second": "GaTe"}, "what": "The band offsets of one monolayer on another. The barrier for an electron is the second sheet's conduction edge less the first's, and for a hole the first's valence edge less the second's. Where a sheet's two faces are of different elements, the one named last faces the other sheet. A polar sheet's free structure may be given either way up. No sheet's stability was tested. Structures are Cartesian, in Å.", "method": "Each free sheet is relaxed in r²SCAN+rVV10 within its structure type, after a rough relaxation in PBEsol. Its band edges against the vacuum are HSE06's, with r²SCAN's shift by spin–orbit coupling. A slightly strained common cell, relaxed in r²SCAN+rVV10, adds the dipole that joining makes. It stands for a twisted or incommensurate stack, on which the spacing and binding depend. The sheets' mixing of states and screening of each other are left out, as are excitons, and an alloy is one ordered cell. All is in VASP, without spin polarisation.", "check_against_measurements": {"summary": "No barrier for electrons was scored against a measurement in this family. Five between dichalcogenides of Mo, W or Pt were missed by 0.07 eV on average (Baranowski 2017, Li 2021, Catanzaro 2023, Zhao 2024, Zhang 2025). The one that was found for another sheet, from MoS₂ into BN, is converted from two measurements for holes that disagree (Xing 2020, Huberich 2026), and the calculation is 1.3 eV under their mean. The barrier for holes failed its check, mostly through doubtful measurements that it missed by up to 2.8 eV, as from WSe₂ into SnS₂ (Zribi 2019). It was 0.4 to 0.5 eV too small into BN from three dichalcogenides (Ulstrup 2019, Sushko 2020, Magorrian 2022), and 0.4 too large from MoSe₂ into PbI₂ (Xiao 2020). From WS₂ into GaS it is 0.97 eV, against 0.58 for stoichiometric GaS and 0.92 for a sulphur-poor film (Lu 2021). The least change below is a guess from those misses. No binding energy was checked.", "properties": {"barrier for electrons": {"bar": "unchecked", "least_change_taken_as_resolved": "0.6 eV"}}, "failed": {"barrier for holes": "an error in a change of 1.12 eV, against a bar of 0.35 and 1.07 for predicting no change, mostly through three doubtful measurements among nine"}}, "caution": "Some of these results are doubtful; see the notes after them.", "first": {"name": "Mo0.75W0.25S2", "formula": "Mo3WS8", "structure_type": "trigonal prisms, with the metals ordered in a 2×2 cell", "edges_against_the_facing_vacuum_eV": {"r2SCAN": {"valence": -6.063, "conduction": -4.268}, "HSE06": {"valence": -6.303, "conduction": -4.122}, "HSE06_with_spin_orbit_shift": {"valence": -6.196, "conduction": -4.132}}, "edges_in_this_cell's_zone": ["K", "K"], "gap_eV": 2.064, "least_direct_gap_eV": 2.064, "vacuum_rise_from_far_to_facing_side_eV": 0.0, "before_relaxing": {"symbols": ["S", "Mo", "S", "S", "Mo", "S", "S", "Mo", "S", "S", "W", "S"], "cell": [[6.3142, 0.0, 0.0], [-3.1571, 5.468258, 0.0], [0.0, 0.0, 17.153204]], "positions": [[-0.0, 1.822753, 7.0], [0.0, 0.0, 8.576602], [-0.0, 1.822753, 10.153204], [-1.57855, 4.556881, 7.0], [-1.57855, 2.734129, 8.576602], [-1.57855, 4.556881, 10.153204], [3.1571, 1.822753, 7.0], [3.1571, 0.0, 8.576602], [3.1571, 1.822753, 10.153204], [1.57855, 4.556881, 7.0], [1.57855, 2.734129, 8.576602], [1.57855, 4.556881, 10.153204]]}, "relaxed": {"symbols": ["S", "Mo", "S", "S", "Mo", "S", "S", "Mo", "S", "S", "W", "S"], "cell": [[6.349669, 0.0, 0.0], [-3.174834, 5.498974, 0.0], [0.0, 0.0, 17.115936]], "positions": [[0.002438, 1.834399, 7.001207], [-3.170105, 5.496244, 8.557968], [0.002438, 1.834399, 10.114729], [-1.587417, 4.582479, 7.0], [-1.587417, 2.754948, 8.557968], [-1.587417, 4.582479, 10.115936], [3.172396, 1.834399, 7.001207], [-0.00473, 5.496244, 8.557968], [3.172396, 1.834399, 10.114729], [1.587417, 4.579663, 7.001207], [1.587417, 2.749487, 8.557968], [1.587417, 4.579663, 10.114729]]}}, "second": {"name": "GaTe", "formula": "GaTe", "structure_type": "like GaSe, with pairs of bonded cations", "edges_against_the_facing_vacuum_eV": {"r2SCAN": {"valence": -5.518, "conduction": -3.681}, "HSE06": {"valence": -5.756, "conduction": -3.521}, "HSE06_with_spin_orbit_shift": {"valence": -5.625, "conduction": -3.519}}, "edges_in_this_cell's_zone": ["0.13 Å⁻¹ from Γ", "M"], "gap_eV": 2.105, "least_direct_gap_eV": 2.52, "vacuum_rise_from_far_to_facing_side_eV": -0.0, "before_relaxing": {"symbols": ["Te", "Ga", "Ga", "Te"], "cell": [[4.004, 0.0, 0.0], [-2.002, 3.467566, 0.0], [0.0, 0.0, 18.819911]], "positions": [[0.0, 2.31171, 7.0], [0.0, 0.0, 8.189956], [0.0, 0.0, 10.629956], [0.0, 2.31171, 11.819911]]}, "relaxed": {"symbols": ["Te", "Ga", "Ga", "Te"], "cell": [[4.06497, 0.0, 0.0], [-2.032485, 3.520367, 0.0], [0.0, 0.0, 18.949462]], "positions": [[-0.0, 2.346911, 7.0], [-0.0, 0.0, 8.26209], [-0.0, 0.0, 10.687373], [-0.0, 2.346911, 11.949462]]}}, "alignment": "type II, with electrons in Mo₀.₇₅W₀.₂₅S₂ and holes in GaTe, 1.56 eV apart", "barriers_from_first_into_second_eV": {"electron": 0.542, "hole": -0.501}, "stack": {"principal_strains": [[-0.0197, -0.0197], [0.0209, 0.0209]], "spacing_A": 3.636, "rigid_binding_meV_per_A2": 14.53, "rise_of_second_sheet_by_the_dipole_eV": -0.071, "before_relaxing": {"symbols": ["S", "Mo", "S", "S", "Mo", "S", "S", "Mo", "S", "S", "W", "S", "S", "Mo", "S", "S", "Mo", "S", "S", "Mo", "S", "S", "W", "S", "S", "Mo", "S", "S", "Mo", "S", "S", "Mo", "S", "S", "W", "S", "S", "Mo", "S", "S", "Mo", "S", "S", "Mo", "S", "S", "W", "S", "Te", "Ga", "Ga", "Te", "Te", "Ga", "Ga", "Te", "Te", "Ga", "Ga", "Te", "Te", "Ga", "Ga", "Te", "Te", "Ga", "Ga", "Te", "Te", "Ga", "Ga", "Te", "Te", "Ga", "Ga", "Te", "Te", "Ga", "Ga", "Te", "Te", "Ga", "Ga", "Te"], "cell": [[12.449679, 0.0, 0.0], [-6.224838, 10.781738, 0.0], [0.0, 0.0, 25.557398]], "positions": [[0.00239, 1.798336, 7.001207], [-3.107783, 5.388192, 8.557968], [0.00239, 1.798336, 10.114729], [-1.55621, 4.492391, 7.0], [-1.55621, 2.700788, 8.557968], [-1.55621, 4.492391, 10.115936], [3.110029, 1.798336, 7.001207], [-0.004637, 5.388192, 8.557968], [3.110029, 1.798336, 10.114729], [1.55621, 4.489631, 7.001207], [1.55621, 2.695434, 8.557968], [1.55621, 4.489631, 10.114729], [-3.110029, 7.189205, 7.001207], [-6.220202, 10.779061, 8.557968], [-3.110029, 7.189205, 10.114729], [-4.668629, 9.88326, 7.0], [-4.668629, 8.091657, 8.557968], [-4.668629, 9.88326, 10.115936], [-0.00239, 7.189205, 7.001207], [-3.117056, 10.779061, 8.557968], [-0.00239, 7.189205, 10.114729], [-1.55621, 9.880499, 7.001207], [-1.55621, 8.086303, 8.557968], [-1.55621, 9.880499, 10.114729], [6.227229, 1.798336, 7.001207], [3.117056, 5.388192, 8.557968], [6.227229, 1.798336, 10.114729], [4.66863, 4.492391, 7.0], [4.66863, 2.700788, 8.557968], [4.66863, 4.492391, 10.115936], [9.334868, 1.798336, 7.001207], [6.220202, 5.388192, 8.557968], [9.334868, 1.798336, 10.114729], [7.781049, 4.489631, 7.001207], [7.781049, 2.695434, 8.557968], [7.781049, 4.489631, 10.114729], [3.11481, 7.189205, 7.001207], [0.004637, 10.779061, 8.557968], [3.11481, 7.189205, 10.114729], [1.55621, 9.88326, 7.0], [1.55621, 8.091657, 8.557968], [1.55621, 9.88326, 10.115936], [6.222449, 7.189205, 7.001207], [3.107783, 10.779061, 8.557968], [6.222449, 7.189205, 10.114729], [4.66863, 9.880499, 7.001207], [4.66863, 8.086303, 8.557968], [4.66863, 9.880499, 10.114729], [-1.764946, 6.159854, 18.557398], [-3.839892, 7.357825, 17.295308], [-3.839892, 7.357825, 14.870025], [-1.764946, 6.159854, 13.607936], [2.384947, 6.159854, 18.557398], [0.310001, 7.357825, 17.295308], [0.310001, 7.357825, 14.870025], [2.384947, 6.159854, 13.607936], [6.53484, 6.159854, 18.557398], [4.459893, 7.357825, 17.295308], [4.459893, 7.357825, 14.870025], [6.53484, 6.159854, 13.607936], [0.31, 2.565942, 18.557398], [-1.764946, 3.763913, 17.295308], [-1.764946, 3.763913, 14.870025], [0.31, 2.565942, 13.607936], [4.459893, 2.565942, 18.557398], [2.384947, 3.763913, 17.295308], [2.384947, 3.763913, 14.870025], [4.459893, 2.565942, 13.607936], [8.609786, 2.565942, 18.557398], [6.53484, 3.763913, 17.295308], [6.53484, 3.763913, 14.870025], [8.609786, 2.565942, 13.607936], [-3.839892, 9.753767, 18.557398], [0.31, 0.17, 17.295308], [0.31, 0.17, 14.870025], [-3.839892, 9.753767, 13.607936], [0.31, 9.753767, 18.557398], [4.459893, 0.17, 17.295308], [4.459893, 0.17, 14.870025], [0.31, 9.753767, 13.607936], [4.459893, 9.753767, 18.557398], [8.609786, 0.17, 17.295308], [8.609786, 0.17, 14.870025], [4.459893, 9.753767, 13.607936]]}, "relaxed": {"symbols": ["S", "Mo", "S", "S", "Mo", "S", "S", "Mo", "S", "S", "W", "S", "S", "Mo", "S", "S", "Mo", "S", "S", "Mo", "S", "S", "W", "S", "S", "Mo", "S", "S", "Mo", "S", "S", "Mo", "S", "S", "W", "S", "S", "Mo", "S", "S", "Mo", "S", "S", "Mo", "S", "S", "W", "S", "Te", "Ga", "Ga", "Te", "Te", "Ga", "Ga", "Te", "Te", "Ga", "Ga", "Te", "Te", "Ga", "Ga", "Te", "Te", "Ga", "Ga", "Te", "Te", "Ga", "Ga", "Te", "Te", "Ga", "Ga", "Te", "Te", "Ga", "Ga", "Te", "Te", "Ga", "Ga", "Te"], "cell": [[12.449679, 0.0, 0.0], [-6.224838, 10.781738, 0.0], [0.0, 0.0, 25.703026]], "positions": [[0.001946, 1.803033, 7.006014], [-3.10827, 5.388623, 8.597202], [-0.002635, 1.788376, 10.158765], [-1.554636, 4.494217, 7.014266], [-1.555585, 2.699728, 8.587351], [-1.55585, 4.486836, 10.177161], [3.113865, 1.798486, 7.017443], [-0.004123, 5.387843, 8.597723], [3.106804, 1.794432, 10.173064], [1.55514, 4.492151, 7.016605], [1.555146, 2.695375, 8.592416], [1.555002, 4.489066, 10.177834], [-3.109488, 7.18848, 7.014925], [-6.221166, 10.779056, 8.573805], [-3.11585, 7.191104, 10.176024], [-4.662902, 9.881277, 7.005572], [-4.668516, 8.091705, 8.587663], [-4.678183, 9.885087, 10.160423], [-0.001651, 7.187521, 7.017869], [-3.117183, 10.778418, 8.592345], [0.001365, 7.189716, 10.174871], [-1.556468, 9.881298, 7.016476], [-1.556986, 8.086679, 8.598015], [-1.558706, 9.88266, 10.177571], [6.224322, 1.799155, 7.019104], [3.116141, 5.389083, 8.596593], [6.228505, 1.795996, 10.181188], [4.669946, 4.490489, 7.018532], [4.668994, 2.700244, 8.601147], [4.668679, 4.495508, 10.182578], [9.334205, 1.800204, 7.010881], [6.221085, 5.388618, 8.596998], [9.342457, 1.791043, 10.163239], [7.779749, 4.49107, 7.017687], [7.78125, 2.69538, 8.597081], [7.781797, 4.491566, 10.179594], [3.110366, 7.186928, 7.011023], [0.004328, 10.778994, 8.596567], [3.118126, 7.195727, 10.168141], [1.553822, 9.88153, 7.010514], [1.557084, 8.091508, 8.592297], [1.564966, 9.883973, 10.17], [6.225841, 7.184689, 7.010814], [3.108945, 10.778811, 8.58121], [6.221995, 7.196177, 10.163271], [4.665643, 9.880863, 7.0], [4.668493, 8.087208, 8.581366], [4.671551, 9.884785, 10.14858], [-1.763884, 6.159746, 18.701138], [-3.839302, 7.35753, 17.474206], [-3.835018, 7.35492, 15.035996], [-1.763295, 6.160555, 13.799087], [2.384311, 6.159991, 18.702401], [0.310545, 7.358144, 17.473359], [0.308751, 7.353697, 15.035355], [2.382816, 6.156462, 13.803856], [6.534726, 6.160598, 18.702075], [4.458445, 7.35673, 17.474416], [4.455652, 7.353123, 15.037625], [6.535097, 6.154641, 13.807099], [0.309903, 2.566266, 18.701922], [-1.764843, 3.763458, 17.473433], [-1.761237, 3.770349, 15.035165], [0.313139, 2.572582, 13.809437], [4.459795, 2.565621, 18.703026], [2.385568, 3.763601, 17.473399], [2.381787, 3.768405, 15.03708], [4.460795, 2.567731, 13.803091], [8.610084, 2.565607, 18.701542], [6.534232, 3.764582, 17.472454], [6.534159, 3.766564, 15.036485], [8.605275, 2.569853, 13.807966], [-3.840145, 9.753609, 18.701204], [0.310446, 0.171797, 17.474632], [0.312166, 0.17352, 15.03675], [-3.833647, 9.752959, 13.809725], [0.309936, 9.753111, 18.702017], [4.459951, 0.170095, 17.473142], [4.459506, 0.167292, 15.035988], [0.305928, 9.752876, 13.804113], [4.460202, 9.753837, 18.700415], [8.609192, 0.169526, 17.473352], [8.607956, 0.167596, 15.03531], [4.457485, 9.750946, 13.818658]]}}, "notes_on_the_results": {"warnings": ["One barrier is too near zero for this method to settle the type of alignment."]}, "run_times": ["r²SCAN+rVV10 relaxation of a free sheet in VASP, on 5×5 k-points (12 atoms): 1,232 s on 16 vCPUs (AMD EPYC).", "r²SCAN and HSE06 bands of a free sheet in VASP, on 6×6 k-points (12 atoms): 206 s on 60 vCPUs (Intel Xeon).", "r²SCAN bands of a free sheet with spin–orbit coupling in VASP, on 6×6 k-points (12 atoms): 203 s on 60 vCPUs (Intel Xeon).", "r²SCAN+rVV10 relaxation of a free sheet in VASP, on 8×8 k-points (4 atoms): 214 s on 16 vCPUs (AMD EPYC).", "r²SCAN and HSE06 bands of a free sheet in VASP, on 12×12 k-points (4 atoms): 243 s on 16 vCPUs (AMD EPYC).", "r²SCAN bands of a free sheet with spin–orbit coupling in VASP, on 24×24 k-points (4 atoms): 736 s on 16 vCPUs (AMD EPYC).", "r²SCAN+rVV10 search for the stack's spacing in VASP, on 2×2 k-points (84 atoms): 5,450 s on 60 vCPUs (AMD EPYC).", "r²SCAN+rVV10 relaxation of the stack in VASP, on 2×2 k-points (84 atoms): 4,366 s on 60 vCPUs (AMD EPYC).", "r²SCAN+rVV10 energy and dipole of the stack in VASP, on 2×2 k-points (84 atoms): 1,081 s on 60 vCPUs (AMD EPYC).", "r²SCAN+rVV10 energy and dipole of the stack's lower sheet in VASP, on 2×2 k-points (48 atoms): 694 s on 60 vCPUs (AMD EPYC).", "r²SCAN+rVV10 energy and dipole of the stack's upper sheet in VASP, on 2×2 k-points (36 atoms): 489 s on 60 vCPUs (Intel Xeon)."]}